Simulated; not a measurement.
{"what": "The passage of one Cr atom through graphene with a single C vacancy, at 4% biaxial tension.", "series": ["Metals through graphene with a single C vacancy, at 4% biaxial tension (the metal changes)", "Cr through graphene with a single C vacancy, under biaxial tension (the strain changes)"], "method": "Plane-wave PAW DFT in our DFT code, with a smooth cutoff about 480 eV, Gaussian smearing of 0.05 eV, a dipole correction and a search for lower electronic states at each minimum and top. Structures, and every value that names no other method, are from r²SCAN+rVV10 on a shifted 2×2 k-mesh, at its own lattice constant. The values of HSE06+rVV10, rev-vdW-DF2, RPBE are single points at those structures, and not their own minima or saddles. HSE06's rVV10 has our DFT code's own fitted damping. RPBE has no dispersion. Each value under energies includes the change that r²SCAN+rVV10 gave on a shifted 4×4 k-mesh. The periodic cell is neutral, with one guest, and the sheet free-standing, with no substrate, metal film or field. Energies are static, with no zero-point or thermal terms, and with collinear spin and no spin–orbit coupling.", "search": "The learned potential PET-MAD-S 1.6 proposed the structures: it dropped the atom on up to ten spots of each face (or of one, where they're alike) and put it at 16 random places in the sheet, all within 2.3 Å of the defect's middle, and relaxed 1 way through, of which 1 had its minima relaxed in DFT. The minima and tops given here were then relaxed in r²SCAN+rVV10, with every atom free and the cell fixed, the tops by a climbing elastic band. The atom was also dropped into the widest channel in r²SCAN+rVV10 itself. The path is the lowest over all those hops, which may be joined through copies by symmetry. Hops that looked far lower than the highest weren't climbed. No path was tried on which the atom stays behind in place of one of the sheet's, so a lower route may exist.", "lab_check": "The barriers are unchecked, as we found no measured one for a metal's passage through a known opening. Against related measurements, mostly on supported sheets or bulk crystals, r²SCAN+rVV10 missed two of our marks. Taking a top under the free atom's energy plus 0.3 eV as passable, it gave 4 of 5 reported outcomes (3 of them inferred with DFT's help), but not the only one that was blocked, Au at bilayer silica. For K on graphene it gave a binding 46% (0.46 eV) stronger, and a height just over 7% lower, than those on graphite, against marks of 25% and 7%. It met our marks on 6 bond lengths in graphene's holes (1.2% off on average; 4 are EXAFS fits of N-doped carbon powders) and on adatoms' sites and magnetism (5 of 6 right, but not Co's site).", "known_errors": "The search can miss a lower path or minimum. A second one, with other random starts and twice the effort, moved 5 of 58 random cases' barriers by over 0.1 eV: one down by 0.4 eV (53%), and four up by 8 to 14%. Another learned potential led DFT to a barrier over 0.1 eV lower in 2 of 27 (by 4 to 5%), and to such a deeper minimum in 1 of 28 (by 7% of its binding). Cells about twice as large moved 10 barriers by 0.05 eV on average (1.5% of their mean, but 45% of the smallest), and their binding energies by up to 7%, though the cases that depend most on the k-mesh weren't among them. In 4 cases VASP, on the same structures, differed by up to 0.02 eV in the barrier (at most 8%) and up to 0.13 eV in the binding energy (29% of that one).", "definitions": "A minimum counts if the guest has pulled none of the sheet's atoms from its place and lies within 3.1 Å of the defect's axis, or else only where no other was found. A landing is the lowest such one that an atom dropped from that side relaxed into, which can lie within the sheet, or at which the proposed paths stopped at over 0.5 Å from the middle on that side, if the way from there has the same top. A barrier is the path's top over that landing, so it leaves out the energy to get away again afterwards. The binding energy is the free atom's and the empty sheet's, less that of the deepest minimum that counts, which needn't lie on the path. A height is over the sheet's middle plane, as that lies about the atom. The solid metal is antiferromagnetic bcc Cr.", "empty_sheet": {"cell": "C71", "unstrained_lattice_constant_A": 2.455, "faces_are_alike": true, "widest_straight_channel_radius_to_the_nuclei_A": 1.65, "buckling_A": 0.0, "cell_moment_muB": {"r²SCAN+rVV10": 2.0, "HSE06+rVV10": 2.0, "rev-vdW-DF2": 2.0, "RPBE": 2.0}, "work_function_of_the_upper_face_eV": 4.65, "about": "This is the lowest form that was found from starts near the plain cut. One whose atoms have hopped to other sites could be lower.", "largest_move_as_the_opening_relaxed_A": 0.21}, "free_atom_moment_muB": {"r²SCAN+rVV10": 6.0, "HSE06+rVV10": 6.0, "rev-vdW-DF2": 6.0, "RPBE": 6.0}, "outcome": "In r²SCAN+rVV10 the opening holds the atom 6.2 eV more tightly than the perfect sheet does, so getting away costs more than passing.", "energies": {"barrier_from_above_eV": {"r²SCAN+rVV10": 1.74, "HSE06+rVV10": 1.68, "rev-vdW-DF2": 1.77, "RPBE": 1.94}, "binding_energy_eV": {"r²SCAN+rVV10": 6.81, "HSE06+rVV10": 6.61, "rev-vdW-DF2": 7.31, "RPBE": 6.57}, "top_over_the_free_atom_eV": {"r²SCAN+rVV10": -5.07, "HSE06+rVV10": -4.92, "rev-vdW-DF2": -5.54, "RPBE": -4.64}, "deepest_minimum_over_the_solid_metal_eV": {"r²SCAN+rVV10": -3.06}, "top_over_the_solid_metal_eV": {"r²SCAN+rVV10": -1.33}, "deepest_minimum_over_an_adatom_on_the_perfect_sheet_eV": {"r²SCAN+rVV10": -6.16, "HSE06+rVV10": -6.12, "rev-vdW-DF2": -6.65, "RPBE": -6.42}, "top_over_an_adatom_on_the_perfect_sheet_eV": {"r²SCAN+rVV10": -4.43, "HSE06+rVV10": -4.44, "rev-vdW-DF2": -4.89, "RPBE": -4.49}}, "agreement": {"barrier_from_above": "The 4 functionals span 0.26 eV (15% of r²SCAN+rVV10's value), and agree on the sign.", "binding_energy": "The 4 functionals span 0.74 eV (11% of r²SCAN+rVV10's value), and agree on the sign.", "top_over_the_free_atom": "The 4 functionals span 0.90 eV (18% of r²SCAN+rVV10's value), and agree on the sign."}, "rates": {"about": "log₁₀ of the passages a second of an atom at the upper landing, by Arrhenius's law with an assumed, and not calculated, attempt frequency of 10¹³ per second. It leaves out getting away on the far side, and the atom's leaving by easier ways.", "at_100_C": {"r²SCAN+rVV10": -10.5, "HSE06+rVV10": -9.7, "rev-vdW-DF2": -10.9, "RPBE": -13.2, "spread_in_decades": 3.5}, "at_400_C": {"r²SCAN+rVV10": 0.0, "HSE06+rVV10": 0.4, "rev-vdW-DF2": -0.3, "RPBE": -1.5, "spread_in_decades": 1.9}}, "landing_from_above": {"height_A": 0.97, "nearest_neighbours_A": {"C": [1.87, 1.87, 1.87]}, "guest_hirshfeld_moment_muB": 2.47, "guest_bader_charge_e": 1.24, "largest_move_of_a_sheet_atom_A": 0.18, "cell_moment_muB": {"r²SCAN+rVV10": 2.0, "HSE06+rVV10": 2.0, "rev-vdW-DF2": 2.0, "RPBE": 2.0}, "work_function_of_the_upper_face_eV": 4.22}, "top_of_the_path": {"height_A": 0.0, "nearest_neighbours_A": {"C": [1.79, 1.79, 1.79]}, "guest_hirshfeld_moment_muB": 2.51, "guest_bader_charge_e": 1.19, "largest_move_of_a_sheet_atom_A": 0.15, "cell_moment_muB": {"r²SCAN+rVV10": 2.0, "HSE06+rVV10": 2.0, "rev-vdW-DF2": 2.12, "RPBE": 2.03}, "work_function_of_the_upper_face_eV": 4.71, "energy_of_bending_the_sheet_alone_eV": 0.57}, "path": {"about": "From above to below, in r²SCAN+rVV10, without the finer mesh. Energies count from the landing from above, and the images' include the smearing's entropy.", "steps": [{"minimum_eV": 0.0, "height_A": 0.97, "nearest_neighbours_A": {"C": [1.87, 1.87, 1.87]}}, {"hop": "climbed", "top_eV": 1.74, "images_height_A": [0.97, 0.73, 0.0, -0.73, -0.97], "images_eV": [0.0, 0.24, 1.74, 0.24, 0.0], "images_cell_moment_muB": [2.0, 2.0, 2.0, 2.0, 2.0]}, {"minimum_eV": 0.0, "height_A": -0.97, "nearest_neighbours_A": {"C": [1.87, 1.87, 1.87]}}], "crosses_this_far_from_the_axis_A": 0.0}, "structures": {"about": "Cartesian positions in Å, from r²SCAN+rVV10, of the guest and of 24 of the sheet's atoms about its way.", "cell": [[15.318, 0.0, 0.0], [-7.659, 13.265, 0.0], [0.0, 0.0, 14.0]], "empty": ["C 1.42 -0.82 0.00", "C -1.27 2.25 0.00", "C 0.03 1.68 0.00", "C -1.28 3.72 0.00", "C 1.29 -2.23 0.00", "C 2.57 -2.97 0.00", "C 2.57 0.00 0.00", "C 3.85 -0.74 0.00", "C 1.30 2.27 0.00", "C 2.57 1.50 0.00", "C 0.00 4.45 0.00", "C 1.30 3.74 0.00", "C 3.84 -2.22 0.00", "C 3.83 2.22 0.00", "C -3.86 -0.76 0.00", "C -3.85 -2.23 0.00", "C -2.59 -2.99 0.00", "C -2.58 -0.03 0.00", "C -1.44 -0.87 0.00", "C -3.82 2.20 0.00", "C -2.55 1.47 0.00", "C 0.00 -4.43 0.00", "C -1.32 -2.26 0.00", "C -0.01 -2.98 0.00"], "landing_from_above": ["Cr 0.00 0.00 1.06", "C 1.43 -0.82 0.17", "C -1.29 2.28 0.06", "C 0.00 1.65 0.17", "C -1.29 3.73 0.00", "C 1.33 -2.26 0.06", "C 2.59 -2.99 0.00", "C 2.62 -0.02 0.06", "C 3.88 -0.75 0.00", "C 1.29 2.28 0.06", "C 2.57 1.49 0.05", "C 0.00 4.45 -0.01", "C 1.29 3.73 0.00", "C 3.86 -2.23 -0.01", "C 3.84 2.21 0.01", "C -3.88 -0.75 0.00", "C -3.86 -2.23 -0.01", "C -2.59 -2.99 0.00", "C -2.62 -0.02 0.06", "C -1.43 -0.82 0.17", "C -3.84 2.22 0.01", "C -2.57 1.49 0.06", "C 0.00 -4.43 0.01", "C -1.33 -2.26 0.06", "C 0.00 -2.97 0.05"], "top_of_the_path": ["Cr 0.00 0.00 0.00", "C 1.55 -0.89 0.00", "C -1.31 2.33 0.00", "C 0.00 1.79 0.00", "C -1.31 3.77 0.00", "C 1.37 -2.30 0.00", "C 2.61 -3.02 0.00", "C 2.68 -0.03 0.00", "C 3.92 -0.75 0.00", "C 1.31 2.33 0.00", "C 2.59 1.50 0.00", "C 0.00 4.48 0.00", "C 1.31 3.77 0.00", "C 3.88 -2.24 0.00", "C 3.84 2.22 0.00", "C -3.92 -0.75 0.00", "C -3.88 -2.24 0.00", "C -2.61 -3.02 0.00", "C -2.68 -0.03 0.00", "C -1.55 -0.89 0.00", "C -3.84 2.22 0.00", "C -2.59 1.50 0.00", "C 0.00 -4.44 0.00", "C -1.37 -2.30 0.00", "C 0.00 -2.99 0.00"]}, "run_times": ["relaxation with r²SCAN+rVV10 in our DFT code (2 atoms): 4 s on 8 vCPUs (AMD EPYC).", "starting structures, relaxed by the learned potential PET-MAD-S 1.6 (71 atoms): 55 s on 4 vCPUs (AMD EPYC).", "r²SCAN+rVV10 relaxations in our DFT code, with searches for lower electronic states, 17 runs (71 to 72 atoms): 135 to 396 s each on 16 vCPUs (AMD EPYC, Intel Xeon).", "a search for resting places and paths, by the learned potential PET-MAD-S 1.6 (72 atoms): 128 s on 8 vCPUs (AMD EPYC).", "r²SCAN+rVV10 climbing elastic band in our DFT code, with a search for lower electronic states at its top (72 atoms): 884 s on 16 vCPUs (Intel Xeon).", "single points in our DFT code, with searches for lower electronic states, by r²SCAN+rVV10, rev-vdW-DF2, RPBE, 4 runs (1 to 72 atoms): 35 to 1,653 s each on 16 vCPUs (AMD EPYC, Intel Xeon).", "HSE06+rVV10 single point in our DFT code, started from r²SCAN+rVV10's, with searches for lower electronic states, 3 runs (71 to 72 atoms): 27 to 35 s each on one H100.", "single points in our DFT code, with searches for lower electronic states, by r²SCAN+rVV10 (71 atoms): 245 s on 16 vCPUs (Intel Xeon).", "HSE06+rVV10 single point in our DFT code, started from r²SCAN+rVV10's, with searches for lower electronic states (1 atoms): 17 s on one H200.", "r²SCAN+rVV10 relaxation of the solid metal in our DFT code (2 atoms): 10 s on 8 vCPUs (AMD EPYC)."]}